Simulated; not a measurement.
{"formula": "MgZrN2", "space_group": "R-3m", "property": "spin–orbit splittings at the band edges", "method": {"name": "r²SCAN with spin–orbit coupling", "program": "dft", "known_error": "In our tests on 11 semiconductors with no atom heavier than tellurium, r²SCAN's split-off energies were typically 5% under the measured ones (in Carrier and Wei, arXiv:cond-mat/0403409), while its gaps are usually too narrow, and its spin splittings have had only one test against measurement (Sakano et al., arXiv:1205.3005)."}, "notes": ["The bands, and so the gap, were made self-consistent with spin–orbit coupling, with no atom moved.", "The crystal has an inversion, which with time reversal keeps every level twofold, so no band's spins are split.", "Coordinates of k are in the reciprocal axes of the conventional cell.", "The remaining notes are on the crystal's structure and ground state.", "The gap in r²SCAN is typically 20 to 30% too narrow, by our tests."], "caution": "The crystal's structure or ground state is in some doubt; see the notes after the results.", "structure": {"cell": {"a": 3.214, "c": 15.383}, "sites": [["Mg", "3a", 0, 0, 0], ["Zr", "3b", 0, 0, 0.5], ["N", "6c", 0, 0, 0.2461]], "relaxed_in": "r²SCAN", "starting_structure": "a calculated one from the Alexandria database"}, "values": {"r²SCAN_gap_without_the_coupling_eV": 1.45, "r²SCAN_gap_with_the_coupling_eV": 1.44, "valence_top_at": "Γ", "conduction_bottom_at": "zone-boundary point k = (0, 0.5, 1)", "valence_spin_splitting_meV": 0, "valence_spin_splitting_coefficient_α_eV_Å": 0, "conduction_spin_splitting_meV": 0, "conduction_spin_splitting_coefficient_α_eV_Å": 0}, "ground_state": {"method": "r²SCAN", "program": "dft", "energy_above_hull_meV_per_atom": 11, "magnetic_order": "none"}, "notes_on_the_results": {"notes": ["Without the coupling, the valence edge at Γ has three levels within 106 meV. With it, the second pair of levels there lies 31 meV lower than the first, and the third 125 meV lower. The closest fit to one threefold level has a split-off energy of 47 meV. That doesn't count as a value, since unrelated levels can fit so small an energy by chance.", "Without the coupling, the conduction edge isn't a threefold level that lies clear of the other bands, so it gets no split-off energy.", "The remaining notes are on the crystal's structure and ground state.", "The crystal lies 11 meV per atom above another structure of this formula, one from the Materials Project in space group I4_1/amd."]}, "run_times": {"this_property": ["r²SCAN+SOC single point with band energies (4 atoms, 196 k-points, with a search for the band edges over many further k-points): 7 s on 4 vCPUs (AMD EPYC)."]}}